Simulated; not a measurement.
{"formula": "C14H24LiP", "space_group": "P-1", "property": "Bader charges", "method": {"name": "r²SCAN+rVV10, with Bader's analysis of the density", "program": "our DFT code", "known_error": "In our tests on over 100 crystals, our DFT code's and VASP's mean charges of an element differed by 0.01 e in the median, and by about 0.3 e at most, in perchlorates, where our DFT code's match a calculation with all the electrons."}, "notes": ["Sites are numbered by element in the order of the structure's list, and are given only where an element's atoms differ by 0.05 e or more.", "A Bader charge is not an oxidation state: in a salt it's usually smaller, and in an alloy it also counts how the atoms share the space.", "Our own script averages the atoms' charges, and gives any maximum of the density on a bond between two like atoms of a non-metal or metalloid to those atoms.", "The remaining notes are on the crystal's structure and ground state.", "In a crystal of molecules, the gap in r²SCAN+rVV10 was typically 35 to 45% narrower than by G₀W₀ in our tests."], "structure": {"cell": {"a": 7.936, "b": 8.908, "c": 10.382, "alpha": 88.45, "beta": 76.86, "gamma": 70.97}, "sites": [["Li", "2i", 0.1152, 0.3853, 0.1316], ["C", "2i", 0.037, 0.3303, 0.3437], ["C", "2i", 0.0234, 0.7596, 0.7352], ["C", "2i", 0.0392, 0.202, 0.8651], ["C", "2i", 0.0545, 0.5077, 0.6683], ["C", "2i", 0.1519, 0.653, 0.7961], ["C", "2i", 0.171, 0.4951, 0.7569], ["C", "2i", 0.2454, 0.1485, 0.8032], ["C", "2i", 0.2801, 0.0744, 0.6644], ["C", "2i", 0.3053, 0.8669, 0.3024], ["C", "2i", 0.3386, 0.3577, 0.9678], ["C", "2i", 0.3418, 0.0212, 0.8892], ["C", "2i", 0.3828, 0.5738, 0.2898], ["C", "2i", 0.4501, 0.7097, 0.319], ["C", "2i", 0.4743, 0.6992, 0.4613], ["P", "2i", 0.3269, 0.3232, 0.8068], ["H", "2i", 0.0022, 0.9039, 0.1152], ["H", "2i", 0.0225, 0.1123, 0.2527], ["H", "2i", 0.0045, 0.2692, 0.959], ["H", "2i", 0.0405, 0.7258, 0.2006], ["H", "2i", 0.0371, 0.4105, 0.619], ["H", "2i", 0.1389, 0.2833, 0.4012], ["H", "2i", 0.1729, 0.8698, 0.3652], ["H", "2i", 0.2179, 0.1599, 0.5974], ["H", "2i", 0.2243, 0.6842, 0.8619], ["H", "2i", 0.2203, 0.979, 0.6721], ["H", "2i", 0.2589, 0.5815, 0.3653], ["H", "2i", 0.2924, 0.9202, 0.8876], ["H", "2i", 0.2902, 0.8788, 0.2002], ["H", "2i", 0.3095, 0.0661, 0.9917], ["H", "2i", 0.3344, 0.9706, 0.3324], ["H", "2i", 0.3621, 0.4716, 0.9731], ["H", "2i", 0.3504, 0.5819, 0.1926], ["H", "2i", 0.3462, 0.6983, 0.5282], ["H", "2i", 0.4257, 0.0215, 0.6199], ["H", "2i", 0.4177, 0.4095, 0.5273], ["H", "2i", 0.4539, 0.2646, 0.9935], ["H", "2i", 0.4903, 0.9772, 0.853], ["H", "2i", 0.4836, 0.4573, 0.294], ["H", "2i", 0.4928, 0.2006, 0.5067]], "relaxed_in": "r²SCAN+rVV10", "starting_structure": "a measured one from the Crystallography Open Database"}, "values": {"mean_charges_e": {"Li": 0.87, "C": -0.27, "P": 2.51, "H": 0.02}, "charges_of_unlike_sites_e": {"C1": -0.17, "C2": -0.17, "C3": -0.03, "C4": -0.15, "C5": -0.16, "C6": -0.86, "C7": -0.44, "C8": -0.02, "C9": -0.02, "C10": -1.24, "C11": -0.03, "C12": -0.04, "C13": -0.38, "C14": -0.03}, "mean_basin_volumes_Å3": {"Li": 3.9, "C": 10.9, "P": 7.0, "H": 6.8}}, "ground_state": {"method": "r²SCAN+rVV10", "program": "our DFT code", "energy_above_hull_meV_per_atom": 101, "magnetic_order": "none"}, "notes_on_the_results": {"notes": ["The basins leave out 3% of the cell, where the density is under 0.001 electrons per bohr³."]}, "run_times": {"this_property": ["Our DFT code, r²SCAN+rVV10 single point with Bader charges (80 atoms, 60 k-points): 35 s on 16 vCPUs (AMD EPYC)."]}}